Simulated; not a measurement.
{"compound": "Zr(C11H19O4)2(NEt2)2", "formula": "C30H58N2O8Zr", "g_per_mol": 666.0, "ligands_with_charges_guessed_from_their_bond_lengths": {"C11H19O4": "CC(C)(C)OC(=O)C=C([O-])OC(C)(C)C, bound by 2 O in the start", "NEt2": "CC[N-]CC, bound by 1 N in the start"}, "crystal": "This packing is hypothetical. The start is the measured structure of Hf(C11H19O4)2(NEt2)2 (at 100 K, Milanov et al., 2006, doi:10.1039/b509380e; COD 7203103), with its Hf replaced by Zr. A real crystal of the compound, if there is one, may pack or join in another way, which would probably make it less volatile. Some of its sites were disordered, and only one of each was kept. As it's used here, it's in P-1 and is made of molecules, with 4 C30H58N2O8Zr in a primitive cell.", "method": "Plane-wave PAW DFT in VASP 6.6.1, at 520 eV, without spin–orbit coupling. rev-vdW-DF2 relaxed the crystal, with its cell and in its starting symmetry unless a mode at Γ proved clearly unstable, and the free molecule. r²SCAN-D4, r²SCAN+rVV10 and, in all but the dearest crystals, PBE0-D4 are single points on those structures. The compound is taken to stay this crystal and to evaporate whole: melting, other crystal forms, the loss of a ligand and decomposition weren't calculated, so a value doesn't show that it can be sublimed. Each molecule is in a cube that keeps it over 9 Å from its images, with a dipole correction. The crystal's k-mesh is 2×1×1 for its energies, in a primitive cell of 13.3×16.0×17.1 Å, and repeats over at least 10.5 Å for its relaxation. PBE0's exact exchange is cut off at 7 Å in both phases. No larger or smaller molecule was tried in the vapour. Its vibrations weren't calculated, so it has no vapour pressure, and the crystal's stability is untested.", "known_errors": ["In a check against measurements, rev-vdW-DF2 met our marks for enthalpies and temperatures, but missed our mark for changes between like compounds. They're mostly halides, carbonyls, cyclopentadienyls and β-diketonates, with no amide or alkoxide. Some vibrations, single points and gases' shapes were redone after its first scores.", "On 69 measured crystals the enthalpy's mean error was 13% in rev-vdW-DF2, 13% in r²SCAN-D4, 19% in r²SCAN+rVV10 and 11% in PBE0-D4, with biases of +8%, +3%, +17% and +3%. Part of that is the measurements', as two of one compound differ by 13% on average, in the 39 that have several. In rev-vdW-DF2 the change between 92 like pairs was off by 14 kJ/mol (81% of its mean size), with the right sign in 40 of the 53 changes of 10 kJ/mol or more.", "On 29, the kelvins at which a measured pressure is reached were off by 8%, 12%, 8% and 12%, in that order of methods, and the pressures by a mean 1.0, 1.6, 1.0 and 1.7 powers of ten. For the 16 metal-organics, hypothetical packings included, log10 of the calculated pressure over the measured one averaged +1.2, +1.9, +0.1 and +2.4, and 9 M(acac)3's entropies of sublimation were 12 to 20% too high, which r²SCAN+rVV10's high enthalpies offset.", "Hypothetical packings were off by 24% in 25 enthalpies and 15% in 6 temperatures, in rev-vdW-DF2. The worst temperature, ZrBr4's, was off by -44%.", "A second DFT program, our DFT code, repeated 44 early crystals' static energies on the same structures. It differed by a mean 1.5% in r²SCAN+rVV10, but was always lower in rev-vdW-DF2: by 4 to 7% for compounds with carbon, and by up to 18% for halides.", "In small crystals, 680 eV (six tested) or finer grids (five) moved the static energies by 0.6% at most. Another 3 Å on the least vacuum and the mesh's least repeat (eleven) moved them by up to 0.3%, or 2% in SbI3. A larger cell for the vibrations moved six crystals' entropies by up to 1.6%, and their lowest optical modes by up to 7%, but in 39 whose first cell had forces of over 0.04 eV/Å it moved the entropy by up to 6%, and in 17 of those a low mode by 10 to 58%. ", "For a random 30 early molecules of over 35 atoms, a longer search of the gas's shapes, from another seed, gained at most 0.6 kJ/mol (0.3% of the static energy). "], "spin": {"net_unpaired_electrons": "0", "about": "No other spin of the crystal's own molecule was calculated."}, "sublimation": [{"change": "Zr(C11H19O4)2(NEt2)2, crystal → Zr(C11H19O4)2(NEt2)2, gas", "static_energy_kJ_per_mol": {"rev-vdW-DF2": 170.7, "r²SCAN-D4": 147.8, "r²SCAN+rVV10": 176.2, "PBE0-D4": 140.4, "range": "35.8 kJ/mol, 23% of their mean size"}, "enthalpy_at_298_K_kJ_per_mol_guessed_as_2RT_less": {"rev-vdW-DF2": 165.8, "r²SCAN-D4": 142.8, "r²SCAN+rVV10": 171.2, "PBE0-D4": 135.5, "range": "35.7 kJ/mol, 23% of their mean size"}}], "parts_of_the_first_static_energy_kJ_per_mol": {"parting_the_rigid_molecules_in_rev-vdW-DF2": 173.3, "their_relaxing_in_the_gas_in_rev-vdW-DF2": -2.6, "the_D4_term_of_r²SCAN-D4": 103.4, "the_D4_term_of_PBE0-D4": 159.7}, "in_rev-vdW-DF2": {"mean_bonds_Å": {"relaxed_crystal": {"Zr–O": 2.182, "Zr–N": 2.081}, "gas": {"Zr–O": 2.188, "Zr–N": 2.073}}, "crystal": {"density_g_per_cm3": 1.223, "short_contacts_between_molecules_Å": {"O···H": 2.32, "C···H": 2.64, "H···H": 2.18}, "space_group": "P-1", "hall_symbol": "-P 1", "cell_Å_and_degrees": [13.349, 16.032, 17.123, 83.157, 86.828, 84.119], "fractional_sites": "Zr 0.2203 0.2608 0.0210; Zr 0.7861 0.2275 0.4936; O 0.3821 0.1036 0.2114; O 0.3296 0.9974 0.9795; O 0.4904 0.3280 0.8755; O 0.1721 0.3690 0.7785; O 0.2963 0.1980 0.1222; O 0.2564 0.1308 0.9880; O 0.3702 0.2717 0.9599; O 0.1788 0.2965 0.9015; O 0.8320 0.1882 0.7473; O 0.7548 0.4560 0.6210; O 0.4545 0.2492 0.5460; O 0.5936 0.3552 0.3077; O 0.8165 0.1927 0.6146; O 0.7583 0.3514 0.5414; O 0.6256 0.2213 0.5349; O 0.7110 0.2886 0.3924; N 0.2242 0.3805 0.0553; N 0.0718 0.2356 0.0482; N 0.7913 0.1070 0.4589; N 0.9325 0.2561 0.4605; C 0.3430 0.1242 0.1398; C 0.3116 0.0670 0.0177; C 0.3939 0.3124 0.8941; C 0.2246 0.3346 0.8416; C 0.3571 0.0597 0.0909; C 0.3274 0.3449 0.8345; C 0.1602 0.5134 0.9722; C 0.2841 0.4384 0.1724; C 0.8937 0.2290 0.0100; C 0.0355 0.1601 0.1823; C 0.4434 0.2356 0.2393; C 0.2713 0.1958 0.2941; C 0.4287 0.1102 0.3407; C 0.1816 0.0059 0.8965; C 0.3447 0.0647 0.8427; C 0.3395 0.9088 0.8793; C 0.5781 0.1897 0.9206; C 0.6659 0.3188 0.8731; C 0.5713 0.3115 0.0043; C 0.0389 0.4101 0.6938; C 0.0560 0.2634 0.7658; C 0.9989 0.3910 0.8386; C 0.1379 0.4427 0.0376; C 0.3080 0.4131 0.0892; C 0.0044 0.1924 0.0065; C 0.0419 0.2443 0.1306; C 0.3797 0.1644 0.2709; C 0.2967 0.9966 0.8982; C 0.5761 0.2850 0.9212; C 0.0643 0.3566 0.7713; C 0.8126 0.2318 0.6764; C 0.7674 0.3737 0.6093; C 0.5438 0.2544 0.5050; C 0.6180 0.3128 0.3779; C 0.7916 0.3188 0.6776; C 0.5350 0.2983 0.4292; C 0.8411 0.9671 0.5361; C 0.7428 0.0433 0.3414; C 0.0940 0.2449 0.5311; C 0.9949 0.3280 0.3309; C 0.8682 0.0775 0.8473; C 0.7590 0.0557 0.7381; C 0.9477 0.0657 0.7122; C 0.6239 0.5127 0.5272; C 0.8094 0.5235 0.4898; C 0.7256 0.6029 0.5969; C 0.5087 0.2600 0.6799; C 0.3364 0.2256 0.6506; C 0.4847 0.1177 0.6355; C 0.7385 0.3198 0.2167; C 0.6015 0.4365 0.1850; C 0.7252 0.4522 0.2869; C 0.8736 0.0424 0.4803; C 0.7096 0.0773 0.4197; C 0.9944 0.2967 0.5096; C 0.9769 0.2451 0.3820; C 0.8521 0.0947 0.7590; C 0.7278 0.5231 0.5560; C 0.4490 0.2118 0.6296; C 0.6687 0.3906 0.2491; H 0.4006 0.0008 0.1113; H 0.3578 0.3767 0.7801; H 0.2169 0.5525 0.9892; H 0.0912 0.5556 0.9587; H 0.1890 0.4863 0.9181; H 0.2252 0.4918 0.1729; H 0.3517 0.4574 0.1971; H 0.2573 0.3850 0.2118; H 0.8599 0.2213 0.0703; H 0.8494 0.1963 0.9729; H 0.8863 0.2969 0.9886; H 0.0170 0.1698 0.2442; H 0.1085 0.1213 0.1793; H 0.9773 0.1240 0.1628; H 0.5212 0.2098 0.2250; H 0.4470 0.2785 0.2843; H 0.4118 0.2720 0.1865; H 0.2355 0.2392 0.2470; H 0.2723 0.2292 0.3467; H 0.2257 0.1423 0.3095; H 0.3834 0.0580 0.3628; H 0.4353 0.1493 0.3885; H 0.5047 0.0834 0.3232; H 0.1595 0.9924 0.8385; H 0.1497 0.0698 0.9064; H 0.1495 0.9602 0.9418; H 0.3166 0.1284 0.8562; H 0.3265 0.0582 0.7819; H 0.4274 0.0564 0.8466; H 0.4218 0.9004 0.8853; H 0.3229 0.9007 0.8186; H 0.3052 0.8596 0.9194; H 0.5138 0.1640 0.9549; H 0.6476 0.1580 0.9465; H 0.5775 0.1745 0.8595; H 0.6652 0.3035 0.8122; H 0.7369 0.2901 0.8986; H 0.6626 0.3878 0.8720; H 0.6450 0.2932 0.0307; H 0.5129 0.2816 0.0421; H 0.5560 0.3807 0.0019; H 0.0482 0.4770 0.6977; H 0.0884 0.3887 0.6452; H 0.9603 0.4048 0.6804; H 0.1016 0.2428 0.7146; H 0.0820 0.2242 0.8193; H 0.9770 0.2534 0.7584; H 0.0105 0.3523 0.8952; H 0.0156 0.4560 0.8442; H 0.9190 0.3933 0.8243; H 0.1081 0.4710 0.0912; H 0.0767 0.4088 0.0192; H 0.3352 0.4678 0.0506; H 0.3720 0.3637 0.0911; H 0.0085 0.1239 0.0283; H 0.0321 0.1958 0.9444; H 0.0980 0.2799 0.1544; H 0.9691 0.2842 0.1354; H 0.7937 0.3452 0.7331; H 0.4608 0.3242 0.4103; H 0.7998 0.9891 0.5885; H 0.9074 0.9246 0.5556; H 0.7917 0.9296 0.5079; H 0.7806 0.0912 0.3019; H 0.6768 0.0276 0.3123; H 0.7954 0.9856 0.3495; H 0.0796 0.1828 0.5624; H 0.1358 0.2780 0.5696; H 0.1433 0.2342 0.4787; H 0.9241 0.3694 0.3247; H 0.0250 0.3160 0.2717; H 0.0496 0.3627 0.3567; H 0.9331 0.1085 0.8627; H 0.8826 0.0091 0.8646; H 0.8005 0.1010 0.8809; H 0.6924 0.0791 0.7728; H 0.7699 0.9868 0.7526; H 0.7443 0.0702 0.6752; H 0.9382 0.0778 0.6484; H 0.9659 0.9974 0.7278; H 0.0117 0.0981 0.7272; H 0.6251 0.4561 0.4966; H 0.5993 0.5686 0.4864; H 0.5682 0.5084 0.5772; H 0.8839 0.5272 0.5133; H 0.7926 0.5800 0.4476; H 0.8124 0.4674 0.4585; H 0.6699 0.6014 0.6467; H 0.7064 0.6589 0.5547; H 0.7999 0.6078 0.6199; H 0.5904 0.2470 0.6696; H 0.4892 0.2419 0.7426; H 0.4883 0.3285 0.6674; H 0.3101 0.2935 0.6430; H 0.3210 0.2014 0.7125; H 0.2932 0.1928 0.6127; H 0.4412 0.0858 0.5971; H 0.4728 0.0889 0.6966; H 0.5652 0.1072 0.6187; H 0.7883 0.2862 0.2615; H 0.7852 0.3472 0.1669; H 0.6937 0.2742 0.1945; H 0.5582 0.3916 0.1605; H 0.6479 0.4676 0.1372; H 0.5483 0.4853 0.2088; H 0.6715 0.5004 0.3112; H 0.7748 0.4849 0.2426; H 0.7710 0.4196 0.3347; H 0.9304 0.0728 0.5087; H 0.9130 0.0190 0.4270; H 0.6509 0.1305 0.4084; H 0.6720 0.0280 0.4586; H 0.9508 0.3077 0.5647; H 0.0104 0.3604 0.4814; H 0.9252 0.2106 0.3522; H 0.0492 0.2041 0.3854"}, "gas": {"Zr(C11H19O4)2(NEt2)2": {"search": "The learned potential OrbMol-v2 relaxed 40 shaken starts, with any groups turned, and no other isomer tried. DFT relaxed the shape that it has in the crystal's start, and the potential's lowest. They ended within 0.3 kJ/mol.", "ligand_atoms_at_bonding_distance": "Zr has 2 N and 4 O", "dipole_D": 0.71, "structure_Å": "Zr -0.430 0.721 0.065; O -2.942 -2.253 2.102; O -0.622 -3.361 -1.737; O 3.289 -1.186 1.566; O 3.323 1.805 -1.949; O -1.715 -0.534 1.237; O -0.438 -1.175 -1.131; O 1.231 -0.402 0.986; O 1.233 1.282 -1.196; N -0.292 2.237 1.482; N -1.701 1.565 -1.329; C -2.098 -1.764 1.165; C -0.902 -2.332 -0.901; C 2.492 -0.405 0.802; C 2.507 1.147 -1.094; C -1.729 -2.687 0.186; C 3.181 0.353 -0.160; C 0.912 4.411 1.125; C -0.942 2.502 3.900; C -2.045 3.056 -3.319; C -4.107 0.844 -1.078; C -2.174 -1.143 4.158; C -4.152 -0.221 2.847; C -4.312 -2.449 3.986; C -0.397 -2.200 -3.906; C 1.650 -2.748 -2.500; C 0.276 -4.587 -3.515; C 1.936 -3.240 1.708; C 4.017 -2.831 3.058; C 1.927 -1.556 3.608; C 4.113 3.025 -3.783; C 2.195 1.436 -4.091; C 1.879 3.627 -2.823; C -0.418 3.648 1.109; C 0.087 2.010 2.874; C -1.675 1.670 -2.777; C -2.995 1.826 -0.694; C -3.380 -1.468 3.279; C 0.246 -3.180 -2.924; C 2.744 -2.207 2.492; C 2.826 2.478 -3.170; H -2.098 -3.707 0.259; H 4.263 0.279 -0.217; H 1.336 4.480 2.139; H 0.771 5.439 0.754; H 1.650 3.905 0.482; H -1.032 3.599 3.899; H -0.646 2.195 4.916; H -1.936 2.080 3.685; H -3.096 3.311 -3.112; H -1.906 3.088 -4.411; H -1.411 3.834 -2.866; H -5.025 1.059 -0.508; H -3.799 -0.193 -0.864; H -4.356 0.910 -2.148; H -1.627 -2.065 4.408; H -2.518 -0.680 5.096; H -1.491 -0.446 3.658; H -3.493 0.535 2.406; H -4.651 0.215 3.726; H -4.927 -0.491 2.113; H -5.160 -2.711 3.337; H -4.701 -1.995 4.909; H -3.774 -3.372 4.246; H 0.172 -2.208 -4.850; H -0.408 -1.179 -3.508; H -1.431 -2.508 -4.127; H 1.663 -1.727 -2.099; H 2.320 -2.793 -3.373; H 2.043 -3.435 -1.734; H 0.696 -5.300 -2.790; H 0.898 -4.600 -4.422; H -0.739 -4.916 -3.780; H 1.012 -2.811 1.300; H 1.664 -4.072 2.377; H 2.541 -3.649 0.883; H 4.632 -3.251 2.249; H 3.758 -3.638 3.759; H 4.612 -2.077 3.594; H 1.753 -2.296 4.405; H 0.957 -1.201 3.241; H 2.479 -0.708 4.042; H 4.591 3.742 -3.100; H 4.822 2.208 -3.984; H 3.888 3.537 -4.730; H 2.923 0.642 -4.319; H 1.308 0.980 -3.633; H 1.894 1.912 -5.037; H 0.929 3.266 -2.413; H 2.351 4.296 -2.087; H 1.675 4.212 -3.734; H -1.147 4.172 1.762; H -0.836 3.687 0.088; H 1.071 2.471 3.103; H 0.234 0.925 3.010; H -2.340 0.912 -3.245; H -0.654 1.418 -3.103; H -2.850 1.785 0.406; H -3.329 2.866 -0.892"}}}, "run_times": ["r²SCAN single point on a molecule, to choose its spin, in VASP (99 atoms): 112 s on 32 vCPUs (AMD EPYC).", "rev-vdW-DF2 relaxation of a crystal and its cell in VASP (396 atoms): 4,374 s on 32 vCPUs (AMD EPYC).", "single points on a crystal, up to r²SCAN+rVV10, in VASP (396 atoms): 2,493 s on 32 vCPUs (AMD EPYC).", "single points on a crystal, up to PBE0, in VASP (396 atoms): 9,589 s on 32 vCPUs (AMD EPYC).", "rev-vdW-DF2 single point on a molecule in its crystal's shape, in VASP, 2 runs (99 atoms): 211 to 264 s each on 32 vCPUs (AMD EPYC).", "a search of a molecule's shapes, with the learned potential OrbMol-v2 (99 atoms): 639 s on 8 vCPUs (AMD EPYC).", "rev-vdW-DF2 relaxation of a molecule in VASP, 2 runs (99 atoms): 1,926 to 1,934 s each on 32 vCPUs (AMD EPYC, Intel Xeon).", "single points on a molecule, up to r²SCAN+rVV10, in VASP (99 atoms): 869 s on 32 vCPUs (AMD EPYC).", "single points on a molecule, up to PBE0, in VASP (99 atoms): 1,896 s on 32 vCPUs (AMD EPYC)."]}